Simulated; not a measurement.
{"formula": "Ba2ZnAl4Si3", "space_group": "P-4m2", "property": "electric field gradients and quadrupole couplings", "method": {"name": "r²SCAN", "program": "dft", "known_error": "In our tests on 74 crystals, 83 quadrupole couplings of various elements lay typically 10% from the measured ones, and within 25% four times in five, though small ones can be far off."}, "notes": ["The gradients are for atoms at rest. Vzz is the tensor's principal value of largest size. A coupling is the size of eQVzz/h, for the isotope's tabulated quadrupole moment Q (Stone, IAEA, INDC(NDS)-0833, 2021). A site's number counts its element's sites in the structure's order."], "caution": "Some of these results are doubtful; see the notes after them.", "values": {"sites": {"Ba": {"Vzz_1e21_V_per_m2": -2.13, "asymmetry": 0.06, "isotope": "137Ba", "quadrupole_coupling_size_MHz": 12.2, "highest_NQR_line_MHz": 6.08}, "Zn": {"Vzz_1e21_V_per_m2": -5.24, "asymmetry": 0.0, "isotope": "67Zn", "quadrupole_coupling_size_MHz": 15.5, "highest_NQR_line_MHz": 4.64}, "Al1": {"Vzz_1e21_V_per_m2": -1.15, "asymmetry": 0.0, "Vzz_axis": "along c", "isotope": "27Al", "quadrupole_coupling_size_MHz": 4.07, "highest_NQR_line_MHz": 1.22}, "Al2": {"Vzz_1e21_V_per_m2": -1.11, "asymmetry": 0.0, "Vzz_axis": "along c", "isotope": "27Al", "quadrupole_coupling_size_MHz": 3.92, "highest_NQR_line_MHz": 1.18}, "Al3": {"Vzz_1e21_V_per_m2": -1.59, "asymmetry": 0.02, "Vzz_axis": "at right angles to c", "isotope": "27Al", "quadrupole_coupling_size_MHz": 5.64, "highest_NQR_line_MHz": 1.69}, "Si1": {"Vzz_1e21_V_per_m2": -3.9, "asymmetry": 0.0}, "Si2": {"Vzz_1e21_V_per_m2": -0.08, "asymmetry": 0.04}}}, "structure": {"cell": {"a": 4.596, "c": 10.339}, "sites": [["Ba", "2g", 0, 0.5, 0.243], ["Zn", "1a", 0, 0, 0], ["Al", "1c", 0.5, 0.5, 0.5], ["Al", "1d", 0, 0, 0.5], ["Al", "2g", 0, 0.5, 0.878], ["Si", "1b", 0.5, 0.5, 0], ["Si", "2g", 0, 0.5, 0.6216]], "relaxed_in": "r²SCAN", "starting_structure": "a calculated one from the Alexandria database"}, "ground_state": {"method": "r²SCAN", "program": "dft", "energy_above_hull_meV_per_atom": 73, "magnetic_order": "none"}, "notes_on_the_results": {"notes": ["By Löwdin's projections, Al1's p orbital along the axis of Vzz holds 0.70 electrons, and the two across it 0.60 each on average; Al2's p orbital along the axis of Vzz holds 0.69 electrons, and the two across it 0.60 each on average; Al3's p orbital along the axis of Vzz holds 0.97 electrons, and the two across it 0.68 each on average. These counts move charge from anions to cations, so they compare only between sites with like neighbours, and to about 0.03 electron. In our tests such counts followed large changes of a gradient, but not always those of about 10%.", "At Ba, Zn, Si1 and Si2, a coarser mesh of k-points may change the gradient by up to a quarter, or by 0.04 × 10²¹ V/m² where it is small."]}, "run_times": {"this_property": ["r²SCAN single point with electric field gradients, 2 runs (10 atoms): 9 s (864 k-points) and 16 s (1,800 k-points) on 16 vCPUs (AMD EPYC).", "r²SCAN single point (10 atoms, 384 k-points): 19 s on 4 vCPUs (AMD EPYC).", "Together these used 7.9 vCPU-minutes."]}}